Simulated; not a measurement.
{"formula": "Sr4ZrTi3O12", "space_group": "Pmmm", "property": "band gap under pressure", "method": {"name": "r²SCAN, from cells of slightly less and more volume with the shape and atoms relaxed, at 0 K", "program": "dft", "known_error": "In our tests of r²SCAN on nine mostly stiff crystals without moments, the gap's dE/d ln V was on average 1.0 eV from the measured one and its dE/dP 7 meV per GPa, though a soft crystal's error per GPa can be many times that."}, "notes": ["The remaining notes are on the crystal's structure and ground state.", "The gap in r²SCAN is typically 20 to 30% too narrow, by our tests."], "caution": "Some of these results are doubtful; see the notes after them.", "values": {"gap_slope_with_pressure_meV_per_GPa": 13.3, "gap_slope_with_log_volume_eV": -2.41, "least_direct_gap_slope_with_log_volume_eV": null, "hydrostatic_bulk_modulus_GPa": 181}, "structure": {"cell": {"a": 3.988, "b": 5.601, "c": 11.208}, "sites": [["Sr", "1a", 0, 0, 0], ["Sr", "1c", 0, 0, 0.5], ["Sr", "2r", 0, 0.5, 0.2606], ["Zr", "1f", 0.5, 0.5, 0], ["Ti", "1h", 0.5, 0.5, 0.5], ["Ti", "2s", 0.5, 0, 0.2549], ["O", "1e", 0, 0.5, 0], ["O", "1g", 0, 0.5, 0.5], ["O", "2q", 0, 0, 0.2584], ["O", "4v", 0.5, 0.2395, 0.1314], ["O", "4v", 0.5, 0.2527, 0.3773]], "relaxed_in": "r²SCAN", "starting_structure": "a calculated one from the Materials Project"}, "ground_state": {"method": "r²SCAN", "program": "dft", "energy_above_hull_meV_per_atom": 26, "band_gap_eV": 2.47, "magnetic_order": "none"}, "notes_on_the_results": {"notes": ["With 2% less and more volume (steps of 0.02 in ln V), and the shape and atoms relaxed, the pressure changes by +3.78 and −3.46 GPa, which is a bulk modulus of 181 GPa. Each 1% of volume changes a by 0.34%, b by 0.33% and c by 0.33%.", "The r²SCAN gap changes by +48 meV when squeezed and by −48 meV when stretched, so dE/d ln V is −2.41 eV and dE/dP is 13.3 meV per GPa.", "The least direct gap is given no slope, since the cell folds the bands of a smaller one.", "Its elastic constants didn't settle whether the structure is mechanically stable, and these results are for it with its symmetry kept."]}, "run_times": {"this_property": ["r²SCAN relaxation in a fixed cell, 6 runs (20 atoms, 180 k-points): from 9 s (1 step) to 23 s (4 steps) on 16 vCPUs (AMD EPYC), summing to 92 s.", "r²SCAN single point with band energies, 3 runs (20 atoms, 32 k-points, bands at 36 k-points): 10 s each on 4 vCPUs (AMD EPYC), summing to 30 s.", "Together these used 27 vCPU-minutes."]}}